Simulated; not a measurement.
{"formula": "AgGaTe2", "space_group": "I-42d", "property": "sound speeds, the Debye temperature, and rough estimates of the thermal conductivity", "method": {"name": "Christoffel's equation for sound, starting from the crystal as relaxed in OFR2", "program": "VASP 6.6.1", "run_in": "OFR2", "by_quantity": ["Debye temperature, longitudinal speed of sound, transverse speed of sound: OFR2, from the elastic constants"], "in_general": "The elastic constants, from strained cells in the ground state's own method, give the speeds and the Debye temperature. Cahill's model gives the conductivity of a glass, and Slack's formula a rough one for the crystal, with no scattering calculated and the anharmonicity guessed from Poisson's ratio. In our test on 51 measured crystals, with r²SCAN's elastic constants, Slack's was typically off by a factor of 2.6, either way. The ground state's own program gives the stresses. Our own scripts fit the elastic constants to them, and apply the published formulas."}, "structure": {"cell": {"a": 6.295, "c": 12.063}, "sites": [["Ag", "4a", 0, 0, 0], ["Ga", "4b", 0, 0, 0.5], ["Te", "8d", 0.2662, 0.25, 0.125]], "relaxed_in": "OFR2", "starting_structure": "a measured one from the Crystallography Open Database"}, "values": {"longitudinal_sound_speed_of_a_polycrystal_in_km/s": 3.5, "shear_sound_speed_of_a_polycrystal_in_km/s": 1.72, "Debye_mean_of_the_sound_speeds_in_km/s": 1.91, "highest_sound_speed_in_any_direction_in_km/s": 3.7, "lowest_sound_speed_in_any_direction_in_km/s": 1.33, "acoustic_impedance_of_a_polycrystal_in_MRayl": 21.1, "Debye_temperature_from_the_elastic_constants_in_K": 183, "least_lattice_thermal_conductivity_at_300_K_by_Cahill's_model_in_W/(m_K)": 0.39, "lattice_thermal_conductivity_at_300_K_by_Slack's_formula_in_W/(m_K)": 1.2}, "notes_on_the_results": {"notes": ["Sound, from the elastic constants by VASP's OFR2: in a polycrystal 3.50 km/s lengthwise and 1.72 in shear, from a bulk modulus of 50.1 GPa, a shear modulus of 17.7 GPa and a density of 6.01 g/cm³. Its acoustic impedance is 21.1 MRayl.", "The three waves' speeds in km/s are 3.31, 2.04 and 1.99 along a; 3.25, 1.99 and 1.99 along c. Over all directions they range from 1.33 to 3.70.", "Debye temperature: 183 K, from a mean speed of 1.91 km/s, which is over the single crystal's directions and weights the slowest waves most.", "Cahill's model gives 0.39 W/(m K) at 300 K for the conductivity that its lattice would have as a glass, which is roughly the least that it could have.", "Slack's formula gives 1.2 W/(m K) at 300 K, for 8 atoms in the primitive cell and a Grüneisen parameter of 2.07, which is only guessed from Poisson's ratio, 0.34. No scattering of phonons was calculated."]}, "run_times": {"this_calculation": ["The learned potential PET-OMat, finite-difference Hessian to precondition DFT's relaxation, 5 runs (8 atoms): 8 to 11 s each on 4 vCPUs (Intel Xeon), summing to 45 s.", "VASP, OFR2 relaxation in a fixed cell for the elastic constants, 5 runs (8 atoms, 245 k-points): from 6.1 min (3 steps) to 12 min (4 steps) on 16 vCPUs, summing to 42 min.", "Together these used 11 vCPU-hours."]}}